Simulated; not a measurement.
{"subject": "Diffusion of one Zr adatom on Ag(100)", "series": ["Adatoms on Ag(100), in which the adatom changes", "Zr adatoms on metals' fcc (100) faces, in which the substrate's metal changes"], "substrate": "The cell has Ag₈₀ and one adatom, in 11.53 × 11.53 Å at 90°, and is 23.7 Å high. It was cut from the fcc crystal (a = 4.077 Å in r²SCAN+rVV10), with close-packed rows along x, and its lowest 32 atoms are held. The clean slab was relaxed in each semilocal method, also from one random shake, which found nothing lower by over 0.02 eV. No other reconstruction was tried, whatever the real face does.", "method": {"r²SCAN+rVV10": "Plane-wave PAW in the DFT code, with a cutoff of 450 eV (the middle of a smooth one), 3 × 3 k-points centred on Γ, Gaussian smearing of 0.15 eV extrapolated to zero, and a dipole correction. Spin is collinear, with a free moment. Each site and saddle is converged to 0.03 eV/Å on DFT's own forces, and each saddle's DFT curvature along its path is negative or nearly zero, unless a doubt says otherwise. Forces had an SCF tolerance of 1e-6 eV an atom, which is looser than the default. Each energy had the default, and the program's search for lower electronic states.", "PBEsol": "Converged in the same way at its own lattice constant (-0.6%), with a cutoff of 420 eV. Its points began at r²SCAN+rVV10's, and it had no search of its own for other sites or paths.", "RPBE": "Converged in the same way at its own lattice constant (+3.3%), with a cutoff of 420 eV. Its points began at r²SCAN+rVV10's, and it had no search of its own for other sites or paths.", "search": "The learned potential PET-MAD-S v1.6.0, corrected to this case's 16 r²SCAN+rVV10 points, proposed the structures. From 4 unlike places it found 1 site and traced 1 path between sites, and 2 exchanges with one surface atom, of which DFT followed the lowest if it came within about 0.6 eV of the hops. Every energy here is DFT's, but which sites a saddle joins, and the stability of each point in other directions, rest on that corrected potential.", "left_out": "The energies have no zero-point or thermal part, and no spin–orbit coupling. The cell is neutral, and the surface has no defects but those named."}, "known_errors": ["Against 87 measured barriers on flat faces, mostly of metals, r²SCAN+rVV10's median error is 26% (0.08 eV), more often too high than too low, which misses our mark of 20%. Between cases that share an adatom or a substrate and differ by over 0.1 eV, it has the right order in 169 of 186 pairs, with a mean error of 47% of the mean difference. The measurements have errors too, and those of different laboratories sometimes differ severalfold. On the 67 that all three have, the median errors are 25% in r²SCAN+rVV10, 26% in PBEsol and 19% in RPBE.", "Against 26 measured adsorption energies of metal atoms, nearly all on metals, r²SCAN+rVV10's median error is 26% (0.53 eV; always guessing the measured median gives 15%), and it binds too strongly in 21. That misses our mark of 10%.", "A harder search from other starts, begun on another potential, was made for 24 random cases of this sort. It changed none of 31 barriers by over 0.03 eV, and 2 more had a value in only one of the searches. Rearranged structures are only met by chance, and it met one over 0.1 eV below the usual search's lowest in 1 of those cases. In one its lowest site was 1.6 eV (20%) higher.", "In 15 random cases on flat metals, two more layers with a finer k-mesh and more vacuum changed barriers by a mean of 0.01 eV (2% of their mean size) and at most 0.03 eV, and adsorption energies by a mean of 0.04 eV (1% or less of their mean size) and at most 0.14 eV. In 1 case the larger cell gave no barrier. In one more the two cells' lowest sites were unlike structures, 2.8 eV apart.", "In 11 random cases on flat metals, a wider cell changed barriers by a mean of 0.01 eV (3% of their mean size) and at most 0.07 eV, and adsorption energies by a mean of 0.04 eV (1% of their mean size) and at most 0.11 eV. In one more the two cells' lowest sites were unlike structures, 1.1 eV apart."], "meanings": "An adsorption energy is from the clean slab and the free atom, and is negative where the atom binds. A barrier for hopping is the highest saddle on the lowest route that was found from the adatom's lowest site to a copy of it, less that site's energy. A structure counts as rearranged, and not as a site, if an atom of the slab has left its place, or if the adatom lies over 2 Å below where it would touch the slab from above (by covalent radii). In an exchange the adatom takes a surface atom's place, and that atom becomes the adatom. Its barrier also counts from the lowest site.", "energies_eV": {"barrier for hopping, in the easiest direction": {"r²SCAN+rVV10": 0.612, "PBEsol": 0.716, "RPBE": 0.585}, "barrier for exchange with a surface atom": {"r²SCAN+rVV10": 0.437, "PBEsol": 0.405, "RPBE": 0.228}, "adsorption energy": {"r²SCAN+rVV10": -3.31, "PBEsol": -4.115, "RPBE": -2.914}, "energy after an exchange, from the adatom's lowest site": {"r²SCAN+rVV10": -1.203}}, "agreement_between_methods": ["The barrier for hopping spans 0.131 eV among these 3 methods, or 21% of their mean size.", "The adsorption energy spans 1.201 eV among these 3 methods, or 35% of their mean size.", "Of the easiest hop and exchange, exchange is lower in r²SCAN+rVV10, PBEsol and RPBE.", "They agree on the sign of each energy that more than one of them gives."], "rates_per_second": {"about": "At 25, 100, 250 and 400 °C, for crossing one copy of that saddle from the site that its barrier counts from, by transition-state theory with no tunnelling or recrossing. Every method takes r²SCAN+rVV10's prefactors, which treat the adatom alone, on a held slab, as a quantum harmonic oscillator. The prefactors haven't been checked against measurements, and an error of 0.1 eV in a barrier changes a rate 49-fold at 25 °C and 5.6-fold at 400 °C.", "hopping, in the easiest direction": {"prefactor": "3.2e12, 3.2e12, 3.2e12, 3.2e12 (from vibrations of 3.2, 3.2 and 3.8 THz at the site, and 2.9 and 4.1 THz across the saddle)", "r²SCAN+rVV10": "1.4e2, 1.7e4, 4.0e6, 8.3e7", "PBEsol": "2.5e0, 6.8e2, 4.0e5, 1.4e7", "RPBE": "4.1e2, 4.0e4, 7.3e6, 1.3e8", "fastest_over_slowest": "1.6e2, 59, 18, 9.6"}, "exchange with a surface atom": {"prefactor": "3.2e12, 3.2e12, 3.2e12, 3.2e12 (assumed to be that for hopping in the easiest direction, so these rates may be tenfold off or more)", "r²SCAN+rVV10": "1.3e5, 4.0e6, 2.0e8, 1.7e9", "PBEsol": "4.5e5, 1.1e7, 4.0e8, 2.9e9", "RPBE": "4.5e8, 2.6e9, 2.0e10, 6.2e10", "fastest_over_slowest": "3.4e3, 6.6e2, 1.0e2, 37"}}, "routes_in_r²SCAN+rVV10": {"barrier for hopping, in the easiest direction": "Routes of this height span the whole plane. On the corrected potential one of them has 1 move, of 2.9 Å, and advances by (2.9, 0.0) Å.", "barrier for exchange with a surface atom": "On the corrected potential the Ag atom that is pushed out ends 4.1 Å from where the adatom was."}, "sites_and_saddles_in_r²SCAN+rVV10": {"lowest site": {"place": "a fourfold hollow", "nearest_neighbours_A": "4 Ag at 2.77", "height_over_the_clean_slab's_outermost_atom_A": 1.75, "most_displaced_atom_of_the_slab": "Ag, by 0.12 Å", "adatom's_Bader_charge_e": 1.07, "adatom's_Hirshfeld_moment_muB": 1.62, "cell's_moment_muB": 2.13, "change_in_the_work_function_eV": -0.58, "atoms_around_the_adatom_A": "Zr 0.00 0.00 0.00; Ag 1.52 -1.52 -1.74; Ag -1.52 -1.52 -1.74; Ag 1.52 1.53 -1.74; Ag -1.52 1.52 -1.74; Ag 0.00 0.00 -3.69"}, "saddle of the hop": {"energy_over_the_lowest_site_eV": 0.612, "place": "a bridge", "nearest_neighbours_A": "1 Ag at 2.65, 1 Ag at 2.66", "height_over_the_clean_slab's_outermost_atom_A": 1.93, "most_displaced_atom_of_the_slab": "Ag, by 0.27 Å", "adatom's_Bader_charge_e": 0.93, "adatom's_Hirshfeld_moment_muB": 1.88, "cell's_moment_muB": 2.45, "change_in_the_work_function_eV": -0.6, "adatom's_rough_share_of_the_motion_along_the_path": 0.93, "atoms_around_the_adatom_A": "Zr 0.00 0.00 0.00; Ag 1.60 0.00 -2.11; Ag -1.65 0.00 -2.08; Ag 1.38 2.80 -1.84; Ag 1.39 -2.80 -1.84; Ag -1.47 2.81 -1.84; Ag -1.47 -2.81 -1.84"}, "saddle of the exchange": {"energy_over_the_lowest_site_eV": 0.437, "nearest_neighbours_A": "2 Ag at 2.69, 1 Ag at 2.71, 1 Ag at 2.88, 1 Ag at 3.15", "height_over_the_clean_slab's_outermost_atom_A": 1.28, "most_displaced_atom_of_the_slab": "Ag, by 1.44 Å, with its neighbours 2 Ag at 2.61, 1 Zr at 2.71, 1 Ag at 2.88, 1 Ag at 2.93 Å", "adatom's_Bader_charge_e": 1.23, "adatom's_Hirshfeld_moment_muB": 1.26, "cell's_moment_muB": 1.77, "change_in_the_work_function_eV": -0.3, "adatom's_rough_share_of_the_motion_along_the_path": 0.23, "atoms_around_the_adatom_A": "Zr 0.00 0.00 0.00; Ag 2.01 -1.21 -1.32; Ag -1.21 2.01 -1.32; Ag -1.89 -1.89 -0.46; Ag 1.83 1.83 -1.26; Ag 0.31 0.31 -3.12; Ag 0.38 -2.51 -3.23; Ag -2.52 0.38 -3.23"}, "end of the exchange": {"energy_over_the_lowest_site_eV": -1.203, "nearest_neighbours_A": "1 Ag at 2.81, 2 Ag at 2.90, 3 Ag at 2.91, 1 Ag at 2.93, 2 Ag at 2.97", "height_over_the_clean_slab's_outermost_atom_A": 0.08, "most_displaced_atom_of_the_slab": "Ag, by 2.83 Å, with its neighbours 1 Ag at 2.77, 2 Ag at 2.79, 1 Zr at 2.81 Å", "place": "in the place of the atom that it pushed out", "adatom's_Bader_charge_e": 1.53, "adatom's_Hirshfeld_moment_muB": 0.0, "change_in_the_work_function_eV": -0.1, "atoms_around_the_adatom_A": "Zr 0.00 0.00 0.00; Ag -1.51 -1.51 1.83; Ag -0.04 2.89 -0.10; Ag 2.90 -0.04 -0.10; Ag 1.41 1.41 -2.12; Ag -1.49 1.40 -2.08; Ag 1.40 -1.49 -2.08; Ag -1.46 -1.46 -2.08; Ag -2.97 -0.02 -0.02; Ag -0.02 -2.97 -0.01; Ag 2.80 2.80 -0.07; Ag -2.90 2.83 -0.06; Ag 2.83 -2.90 -0.06; Ag -0.04 -0.04 -4.13; Ag -2.94 -2.94 -0.06"}}, "clean_surface": {"work_function_eV": {"r²SCAN+rVV10": 4.29, "PBEsol": 4.39, "RPBE": 4.06}, "top_layer's_d_band_centre_from_the_Fermi_level_eV": {"r²SCAN+rVV10": {"Ag": -4.38}}}, "free_atom": {"moment_muB": {"r²SCAN+rVV10": 4.0, "PBEsol": 4.0, "RPBE": 2.0}, "note": "Each is that method's lowest state, while the real atom has 2 unpaired electrons (by ASE's table)."}, "run_times": ["r²SCAN+rVV10 relaxation of a bulk metal in the DFT code (1 atoms): 8 s on 8 vCPUs (AMD EPYC).", "r²SCAN+rVV10 relaxation of a clean slab (80 atoms): 456 s on 16 vCPUs (AMD EPYC).", "search for sites and paths on the learned potential PET-MAD-S v1.6.0 (81 atoms): 238 s on 8 vCPUs (AMD EPYC).", "r²SCAN+rVV10 single points that steer the search in the DFT code, 4 runs (81 atoms): 14 to 24 s each on one H100.", "search for sites and paths on the learned potential PET-MAD-S v1.6.0, corrected to the DFT points so far, 2 runs (81 atoms): 139 to 182 s each on 8 vCPUs (Intel Xeon).", "r²SCAN+rVV10 points that settle a minimum, and its search for lower states, in the DFT code, 2 runs (81 atoms): 47 to 48 s each on one H100.", "r²SCAN+rVV10 points that settle a saddle, and its search for lower states, in the DFT code, 2 runs (81 atoms): 66 to 97 s each on one H100.", "r²SCAN+rVV10 single point of a clean slab, with the search for lower states, in the DFT code (80 atoms): 440 s on 16 vCPUs (AMD EPYC).", "r²SCAN+rVV10 states of a free atom in the DFT code (1 atoms): 291 s on 8 vCPUs (AMD EPYC).", "r²SCAN+rVV10 single points for the adatom's vibrations in the DFT code, 2 runs (81 atoms): 57 to 61 s each on one H100.", "PBEsol relaxation of a bulk metal in the DFT code (1 atoms): 8 s on 8 vCPUs (AMD EPYC).", "PBEsol relaxation of a clean slab, 2 runs (80 atoms): 26 to 237 s each on 16 vCPUs (AMD EPYC).", "PBEsol single point of a clean slab, with the search for lower states, in the DFT code (80 atoms): 247 s on 16 vCPUs (AMD EPYC).", "PBEsol states of a free atom in the DFT code (1 atoms): 100 s on 8 vCPUs (AMD EPYC).", "PBEsol points that settle a minimum, and its search for lower states, in the DFT code (81 atoms): 54 s on one H100.", "PBEsol points that settle a saddle, and its search for lower states, in the DFT code, 2 runs (81 atoms): 47 to 52 s each on one H100.", "RPBE relaxation of a bulk metal in the DFT code (1 atoms): 8 s on 8 vCPUs (AMD EPYC).", "RPBE relaxation of a clean slab, 2 runs (80 atoms): 24 to 261 s each on 16 vCPUs (AMD EPYC).", "RPBE single point of a clean slab, with the search for lower states, in the DFT code (80 atoms): 280 s on 16 vCPUs (AMD EPYC).", "RPBE states of a free atom in the DFT code (1 atoms): 22 s on 8 vCPUs (AMD EPYC).", "RPBE points that settle a minimum, and its search for lower states, in the DFT code (81 atoms): 53 s on one H100.", "RPBE points that settle a saddle, and its search for lower states, in the DFT code, 2 runs (81 atoms): 61 to 73 s each on one H100."]}